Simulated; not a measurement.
{"formula": "Fe2Co2Al", "space_group": "R-3m", "property": "magnetic ground state among collinear orders", "method": {"name": "r²SCAN", "program": "dft", "known_error": "On metals of V to Ni other than oxides and halides in our tests, it told rightly whether a magnet has a net moment or is an antiferromagnet in 82 of 96, made strong magnets' net moments 14% too large on average, and gave moments to 13 of 22 that have no magnetic order. Its competing phases and elements may have used one too. Put on one zero, their energies agreed within 0.13 meV per atom in nine of ten, but about one magnetic run in fifty ended in another state."}, "notes": ["The moments are spins alone, and a site's is that within a sphere whose radius is about 0.4 of its atom's shortest bond.", "Moments that are too large can reverse the polarisation's sign, as they do in iron.", "r²SCAN puts the magnetic metals Cr, Fe and Co too low in energy beside many of their compounds, so one that has been made can seem unstable, most of all where that element is among its competing phases.", "In our tests r²SCAN made most magnetic metals' net moments too large, a few by over half. A weak moment can be several times too large, and even a large one may not be real."], "caution": "Some of these results are doubtful; see the notes after them.", "structure": {"cell": {"a": 4.01, "c": 12.512}, "sites": [["Fe", "6c", 0, 0, 0.2072], ["Co", "6c", 0, 0, 0.4031], ["Al", "3a", 0, 0, 0]], "relaxed_in": "r²SCAN", "starting_structure": "a calculated one from the Alexandria database"}, "values": {"magnetic_order": "ferromagnetic", "kind_of_order_is_decided_in_this_method": true, "net_moment_μB_per_formula_unit": 8.51, "magnetisation_T": 1.71, "site_moments_μB": {"Fe": 2.84, "Co": 1.71, "Al": -0.1}, "spin_polarisation_at_fermi_level_percent": -24, "list_of_orders": [{"order": "parallel spins", "energy_meV_per_magnetic_atom": 0}, {"order": "spins opposed in none of the Co–Fe pairs at 2.42 Å, all of the Co–Co pairs at 2.43 Å, none of the Co–Fe pairs at 2.45 Å and all of the Fe–Fe pairs at 2.53 Å", "energy_meV_per_magnetic_atom": 185}, {"order": "spins opposed in none of the Co–Fe pairs at 2.42 Å, none of the Co–Co pairs at 2.43 Å, all of the Co–Fe pairs at 2.45 Å and none of the Fe–Fe pairs at 2.53 Å", "energy_meV_per_magnetic_atom": 186}, {"order": "spins opposed in all of the Co–Fe pairs at 2.42 Å, none of the Co–Co pairs at 2.43 Å, none of the Co–Fe pairs at 2.45 Å and none of the Fe–Fe pairs at 2.53 Å (1.3 μB on Co)", "energy_meV_per_magnetic_atom": 409}]}, "ground_state": {"method": "r²SCAN", "program": "dft", "energy_above_hull_meV_per_atom": 40}, "notes_on_the_results": {"notes": ["By their coarse meshes of k-points, the list's energies can be several meV off.", "The polarisation is averaged over about 0.1 eV, and is negative since it favours the minority spin.", "This is the lowest state found from 18 collinear starts. The list's distances and energies, per Fe or Co atom, are from rougher runs with fewer k-points, on the structure relaxed from parallel spins. With the two compared states relaxed and with the full k-points, the best other state (spins opposed in 1/3 of the Co–Fe pairs at 2.42 Å, none of Co–Co at 2.43 Å, none of Co–Fe at 2.45 Å and 2/3 of Fe–Fe at 2.53 Å) lies 178 meV per Fe or Co atom higher. The list leaves out further states, from +187 up."]}}